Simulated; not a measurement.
{"formula": "TlAc(SeO4)2", "space_group": "C2/m", "property": "electric field gradients and quadrupole couplings", "method": {"name": "r²SCAN", "program": "dft", "known_error": "In our tests on 74 crystals, 83 quadrupole couplings of various elements lay typically 10% from the measured ones, and within 25% four times in five, though small ones can be far off."}, "notes": ["The gradients are for atoms at rest. Vzz is the tensor's principal value of largest size. A coupling is the size of eQVzz/h, for the isotope's tabulated quadrupole moment Q (Stone, IAEA, INDC(NDS)-0833, 2021). A site's number counts its element's sites in the structure's order.", "Spin–orbit coupling is left out, which can move the gradients at and beside Tl. In our tests it moved some heavy elements' by next to nothing, and Bi's in Bi₂Se₃ by over half.", "We haven't compared a gradient at Tl and Ac with measurement, so the known error doesn't cover it.", "The remaining notes are on the crystal's structure and ground state.", "The gap in r²SCAN is typically 20 to 30% too narrow, by our tests."], "caution": "The crystal's structure or ground state is in some doubt; see the notes after the results.", "structure": {"cell": {"a": 8.369, "b": 5.805, "c": 9.059, "beta": 93.14}, "sites": [["Tl", "2a", 0, 0, 0], ["Ac", "2c", 0, 0, 0.5], ["Se", "4i", 0.4088, 0, 0.7333], ["O", "4i", 0.296, 0, 0.5748], ["O", "4i", 0.314, 0, 0.8837], ["O", "8j", -0.0206, 0.2664, 0.2775]], "relaxed_in": "r²SCAN", "starting_structure": "a calculated one from the Alexandria database"}, "values": {"sites": {"Tl": {"Vzz_1e21_V_per_m2": -9.26, "asymmetry": 0.44}, "Ac": {"Vzz_1e21_V_per_m2": -50.3, "asymmetry": 0.24}, "Se": {"Vzz_1e21_V_per_m2": -5.46, "asymmetry": 0.71}, "O1": {"Vzz_1e21_V_per_m2": 16.2, "asymmetry": 0.02, "Vzz_axis": "towards a neighbouring Se", "isotope": "17O", "quadrupole_coupling_size_MHz": 10.0, "highest_NQR_line_MHz": 3.01}, "O2": {"Vzz_1e21_V_per_m2": 18.4, "asymmetry": 0.07, "Vzz_axis": "towards a neighbouring Se", "isotope": "17O", "quadrupole_coupling_size_MHz": 11.4, "highest_NQR_line_MHz": 3.4}, "O3": {"Vzz_1e21_V_per_m2": 16.4, "asymmetry": 0.04, "Vzz_axis": "towards a neighbouring Se", "isotope": "17O", "quadrupole_coupling_size_MHz": 10.1, "highest_NQR_line_MHz": 3.04}}}, "ground_state": {"method": "r²SCAN", "program": "dft", "energy_above_hull_meV_per_atom": 35, "magnetic_order": "none"}, "notes_on_the_results": {"notes": ["By Löwdin's projections, O1's p orbital along the axis of Vzz holds 1.38 electrons, and the two across it 1.79 each on average; O2's p orbital along the axis of Vzz holds 1.33 electrons, and the two across it 1.79 each on average; O3's p orbital along the axis of Vzz holds 1.37 electrons, and the two across it 1.78 each on average. These counts move charge from anions to cations, so they compare only between sites with like neighbours, and to about 0.03 electron. In our tests such counts followed large changes of a gradient, but not always those of about 10%.", "The remaining notes are on the crystal's structure and ground state.", "The crystal's relaxation moved far from the starting structure."]}, "run_times": {"this_property": ["r²SCAN single point with electric field gradients (12 atoms, 192 k-points): 42 s on 4 vCPUs (Intel Xeon).", "r²SCAN single point (12 atoms, 192 k-points): 42 s on 4 vCPUs (Intel Xeon).", "Together these used 5.6 vCPU-minutes."]}}